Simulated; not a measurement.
{"formula": "Tl3PS4", "space_group": "Pnma", "property": "the band gap in LAK, TASK, mTASK or HLE17, semilocal stand-ins for a hybrid", "method": {"name": "a meta-GGA made for gaps, starting from the crystal as relaxed in r²SCAN+rVV10", "program": "VASP 6.6.1", "settings": {"functional": "LAK"}, "run_in": "LAK", "in_general": "Each meta-GGA is self-consistent on the ground state's structure and magnetic order, without spin–orbit coupling. Against measured gaps, our mean signed errors for s–p semiconductors and for insulators over 4.5 eV were: TASK +0.1 and −0.5 eV, mTASK +0.4 and +0.5, LAK −0.2 and −2.4, HLE17 −0.3 and −1.7, and r²SCAN −0.6 and −2.5. All were low for oxides with empty d shells, and TASK averaged −0.7 in oxides and fluorides. VASP gives the levels, and our own scripts find the band edges. Any check in GPAW calls Libxc through a wrapper of our own for LAK and HLE17, and makes some of its PAW files afresh."}, "structure": {"cell": {"a": 8.758, "b": 10.754, "c": 8.992}, "sites": [["Tl", "4c", 0.1172, 0.25, 0.1114], ["Tl", "8d", 0.0571, 0.5474, 0.3029], ["P", "4c", 0.2222, 0.25, 0.5284], ["S", "4c", 0.0068, 0.25, 0.4396], ["S", "4c", 0.2003, 0.25, 0.7576], ["S", "8d", 0.161, 0.5939, 0.9659]], "relaxed_in": "r²SCAN+rVV10", "starting_structure": "a measured one from the Crystallography Open Database"}, "values": {"band_gap_in_LAK_in_eV": 2.48, "excess_of_the_least_direct_gap_over_the_band_gap_in_LAK_in_eV": 0}, "notes_on_the_results": {"notes": ["Band gap in LAK, by VASP, on the structure that r²SCAN+rVV10 gave: 2.48 eV, direct, at a point near k = (0, 0, 0.11). Here k is in the reciprocal axes of the conventional cell.", "Band gap in r²SCAN+rVV10 itself, by our DFT code in the ground state: 2.20 eV, direct, at a point near k = (0, 0, 0.17)."]}, "run_times": {"this_calculation": ["VASP, LAK ground state and band-edge search (32 atoms, 3×3×3 k-mesh): 49 min on 16 vCPUs (AMD EPYC)."]}}